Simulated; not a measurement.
{"formula": "CsMn2PuCl8", "space_group": "R-3", "property": "band gap", "method": {"name": "HSE06, without phonons or spin–orbit coupling", "program": "dft", "known_error": "We have no test on such magnets, and in our tests on four magnetic dioxides of actinides HSE06 missed the measured gap by 0.3 eV on average."}, "notes": ["Whether the gap is direct is judged in the zone of the magnetic cell, which is twice as large as the crystal's primitive cell and folds its bands.", "Excitations within a partly filled d shell can absorb light far below this gap.", "Spin–orbit coupling, which is left out, splits a partly filled f shell, and may change this gap markedly.", "The remaining notes are on the crystal's structure and ground state.", "A partly filled 5f shell has several states in r²SCAN, and a calculation can end in one that is up to 0.1 eV per atom above the lowest, with another gap and another ranking of the magnetic orders.", "r²SCAN puts the filled 5f levels of plutonium too high and the empty ones too low, so the real gap may be much wider than r²SCAN's, as it was by 1.5 to 2 eV in our tests of three dioxides.", "r²SCAN+U+rVV10 can choose the wrong magnetic order, or give one to a crystal that really has none."], "caution": "The crystal's structure or ground state is in some doubt; see the notes after the results.", "values": {"band_gap_eV": 3.72, "gap_type": "direct", "least_direct_gap_eV": 3.72, "band_gap_with_spin_orbit_eV": null, "sizes_of_the_largest_moments_within_atomic_spheres_μB": {"Pu": 4.72, "Mn": 4.28}}, "structure": {"cell": {"a": 6.526, "c": 27.981}, "sites": [["Cs", "3a", 0, 0, 0], ["Mn", "6c", 0, 0, 0.2537], ["Pu", "3b", 0, 0, 0.5], ["Cl", "6c", 0, 0, 0.3353], ["Cl", "18f", -0.0175, 0.3334, 0.2226]], "relaxed_in": "r²SCAN+U+rVV10 (U = 1.7 eV on Mn)", "starting_structure": "a calculated one from the Alexandria database"}, "ground_state": {"method": "r²SCAN+U+rVV10", "program": "dft", "energy_above_hull_meV_per_atom": 94, "band_gap_eV": 1.15, "band_gap_with_spin_orbit_eV": 0.98, "magnetic_order": "antiferromagnetic"}, "notes_on_the_results": {"notes": ["HSE06 with spin–orbit coupling isn't set up here for magnets. The change that the coupling makes in r²SCAN+U+rVV10 would leave a gap of 3.55 eV, but what it does to this partly filled shell there needn't hold in HSE06.", "The remaining notes are on the crystal's structure and ground state.", "The crystal's relaxation moved far from the starting structure.", "The ground state's moments on plutonium are the spins alone, without the orbital moments that spin–orbit coupling brings. The real moments on plutonium, and their order, may be quite different, or they may vanish.", "In its magnetic order, a distortion strains the crystal by up to 0.3% and shifts atoms by up to 0.01 Å, which is averaged out in the structure that is given."]}, "run_times": {"this_property": ["HSE06 single point with band energies, 2 runs (24 atoms, 12 k-points, bands at 4 k-points, spin-polarised): 13 to 16 min each on 32 vCPUs (Intel Xeon).", "PBEsol+U single point, 2 runs (24 atoms, 8 k-points, spin-polarised): 47 s to 1.9 min each on 4 vCPUs (Intel Xeon).", "PBEsol+U search for the lowest filling of the orbitals (24 atoms, 8 k-points, spin-polarised, light settings): 6.0 min on 4 vCPUs (Intel Xeon).", "Together these used 16 vCPU-hours."]}}